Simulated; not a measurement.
{"material": "amorphous SiO₂/largely crystalline HfO₂ with an oxide layer of 50% Sn and 50% W, at 10.9×10¹⁴ cations/cm²", "family": "thinner and thicker dipole layers between amorphous silica and largely crystalline hafnia", "design": {"dopant": "W", "codopant": "Sn", "share": 50, "cations": 12}, "added_cations_1e14_per_cm2": {"Sn": 5.44, "W": 5.44}, "method": "Learned potentials made this structure. NEP89 quenched the two films, and PET-MAD relaxed them, and then, with every mass set to 25 u, melted the middle of the stack at 5000 K, held it at 3200 K for 4.5 ps, cooled it to 1400 K in 9 ps and then to 100 K, and relaxed it. r²SCAN at 500 eV (PAW, Γ point, dipole correction) then relaxed it for up to 12 steps, towards 0.12 eV/Å. Atoms tagged 0 stayed where the potentials put them, and those tagged 2 moved as one body. The undoped stacks' and crystalline oxides' values were calculated beforehand in the DFT code, with the same PAW files. A threshold shift is the vacuum step of a blank, which is the same stack with a layer of HfO₂, less this stack's. The blank's layer has as many cations as this one. What HSE06 adds to the blank is taken from a blank with eight. No cell was tested for whether bonds still join the silica to the hafnia.", "check_against_measurements": "At this dose the method failed its check. With La, Al and Y, mean shifts from the blank were 0.37 V off, where predicting no shift gives 0.29, though the three came out in the measured order. From the stack with no layer, which wasn't the check's zero, they were 0.20 V off. The measured values were interpolated or scaled from other doses, and the other elements and quantities are unchecked at this one. No measured shift was compared for Sn. No measured shift was compared for W.", "limits": "There is no silicon channel, gate metal or fixed charge, and the layer was put at the interface by hand. The potentials have no explicit long-range electrostatics. PET-MAD's energies favour large dipoles more than r²SCAN's do, so it probably exaggerates differences between layers. The slab's free faces can set its gap. The melt's height is fixed by an assumed volume for each oxide, which the added thickness mostly repeats.", "note": "This is one small glass. Its step scatters from glass to glass by 0.6 to 1.2 V, depending on the layer, so only the mean of many is a prediction. A state's shares are as the DFT code divides it among the atoms, and another division would give other shares.", "zero_of_the_shifts": "The blank only adds HfO₂ to HfO₂, which should shift nothing, yet its vacuum step lies 0.41 ± 0.05 V from that of the stack with no layer, for an unknown cause. So the zero of these shifts is unsure by about that much, and those from the blank were mostly more negative than the measured ones.", "threshold_shift_of_all_cells_V": {"mean": -0.424, "standard_error": 0.084, "cells": 115, "mean_from_the_stack_with_no_layer": -0.031}, "r2SCAN": {"vacuum_step_hafnia_less_silica_eV": -0.022, "slab_gap_eV": 0.253, "highest_filled_state_shares": {"Si": 0.0, "O": 0.93, "Hf": 0.06, "W": 0.0, "Sn": 0.0}, "lowest_empty_state_shares": {"Si": 0.01, "O": 0.5, "Hf": 0.0, "W": 0.09, "Sn": 0.4}, "threshold_shift_V": -1.704, "largest_force_left_eV_per_angstrom": 1.504, "dopants": {"Sn": {"effective_coordination_number": 4.94, "oxygen_bond_angstrom": 2.02, "share_of_its_oxygens_on_Si": 0.44, "share_of_its_oxygens_on_Hf": 0.15}, "W": {"effective_coordination_number": 4.61, "oxygen_bond_angstrom": 1.845, "share_of_its_oxygens_on_Si": 0.04, "share_of_its_oxygens_on_Hf": 0.48}}, "Si_O_Si_bridges": 42, "oxygens_on_one_Si": 12, "O_O_bonds": 0}, "structure_from_the_learned_potentials": {"cell_angstrom": [10.5, 10.5, 32.0], "elements": "Si Si O O O O Si Si O Si Si Si O O Si O O O O O Si Si Si O Si Si O O Si Si O Si O O O O O Si Si O O O O O O O O O O O Si O Si O O O Si O O O Si O O O O O O O O Si Si O O O O O O O O Hf Hf O Hf Hf O O Hf O O Hf Hf O O O Hf O O O O O O O Hf O O Hf Hf Hf Hf O O Hf Hf O O O Hf Hf O O O O O O Hf O O Hf Hf O O O O Hf O O Hf O O O Hf O Hf O O W W Sn O O O O O O O O O W O O O Sn O O O Sn W O W O O O Sn O O O O O O Sn W O Sn O O O", "tags": "010100010111011111010101011000001110111100011011101101011010000110011010122222112222222112211212121211111112222112212221112122121212211111221111111111111111111111111111111111111111111111", "positions_angstrom": [[0.085, 1.847, 6.416], [1.043, 8.132, 9.429], [5.733, 1.923, 9.078], [10.393, 7.023, 9.521], [9.48, 2.924, 5.784], [9.494, 8.159, 6.355], [8.336, 3.964, 6.411], [0.877, 8.404, 12.366], [6.788, 7.422, 6.126], [2.921, 3.005, 11.455], [6.758, 1.891, 10.314], [3.177, 9.63, 13.849], [6.843, 3.628, 5.837], [3.97, 1.683, 15.372], [5.067, 7.007, 11.102], [2.296, 1.798, 20.685], [6.105, 7.841, 11.958], [0.423, 6.875, 12.336], [8.656, 5.58, 6.307], [8.271, 7.375, 13.333], [0.212, 9.227, 6.707], [0.042, 2.808, 11.67], [4.4, 2.756, 8.683], [9.841, 1.655, 12.534], [8.275, 7.118, 6.787], [8.815, 7.13, 9.848], [1.276, 8.87, 10.84], [4.267, 8.167, 5.344], [3.259, 9.254, 6.094], [3.869, 7.798, 8.463], [1.657, 8.867, 5.983], [5.261, 3.991, 6.098], [4.455, 9.982, 12.904], [5.732, 5.553, 10.825], [9.682, 5.601, 14.567], [4.216, 2.88, 5.473], [2.225, 8.513, 13.271], [5.931, 0.15, 12.709], [6.215, 4.564, 12.054], [3.686, 3.136, 10.052], [1.594, 2.156, 5.866], [10.28, 0.24, 6.22], [2.362, 7.375, 8.891], [4.771, 7.877, 9.782], [5.674, 2.529, 22.751], [8.092, 7.309, 8.408], [8.226, 1.699, 9.628], [3.722, 2.204, 12.642], [6.593, 3.182, 11.293], [3.715, 9.208, 7.665], [3.023, 1.946, 14.116], [8.431, 8.393, 10.843], [5.203, 6.975, 6.023], [7.469, 4.917, 13.018], [8.313, 3.641, 7.992], [7.238, 9.741, 12.987], [7.595, 8.36, 12.255], [0.012, 2.103, 8.017], [8.486, 5.8, 10.675], [4.516, 6.73, 7.463], [3.172, 1.799, 6.144], [5.078, 5.465, 5.398], [3.427, 1.845, 7.754], [0.039, 4.154, 12.627], [9.953, 3.363, 10.246], [3.462, 0.288, 5.587], [4.916, 3.97, 7.71], [10.292, 9.41, 13.005], [6.187, 0.672, 11.218], [9.313, 2.744, 8.885], [3.48, 5.461, 12.892], [0.502, 9.185, 8.325], [8.76, 4.34, 17.573], [4.291, 4.33, 24.843], [1.815, 2.575, 26.601], [4.624, 6.08, 26.655], [9.873, 2.573, 26.655], [1.815, 6.077, 26.601], [0.744, 9.537, 18.45], [6.768, 7.75, 22.503], [3.181, 9.577, 25.128], [7.064, 9.578, 26.599], [5.769, 7.826, 26.229], [0.517, 4.322, 26.23], [4.291, 0.828, 24.844], [1.763, 7.828, 24.642], [0.516, 7.824, 26.229], [3.083, 8.986, 22.82], [5.358, 4.238, 20.957], [0.519, 0.823, 26.231], [8.432, 9.576, 25.128], [7.996, 6.065, 23.028], [2.356, 7.254, 17.568], [9.543, 0.824, 24.843], [4.046, 2.628, 21.441], [7.014, 7.823, 24.642], [3.668, 9.298, 15.346], [1.815, 9.575, 26.601], [4.778, 8.954, 17.794], [7.065, 6.079, 26.602], [3.287, 0.978, 18.088], [5.719, 9.606, 22.822], [6.785, 4.405, 22.52], [7.998, 4.219, 20.787], [5.314, 0.613, 20.716], [1.378, 7.629, 22.474], [1.403, 4.379, 22.467], [3.18, 6.079, 25.128], [5.766, 0.826, 26.23], [4.623, 9.576, 26.655], [7.061, 2.575, 26.6], [7.498, 1.109, 18.793], [9.336, 9.545, 21.347], [9.874, 6.074, 26.653], [1.764, 4.326, 24.645], [4.83, 6.442, 16.258], [8.43, 2.573, 25.129], [8.431, 6.074, 25.127], [4.621, 2.58, 26.656], [8.54, 9.895, 18.381], [3.58, 0.706, 22.382], [8.954, 2.458, 19.17], [9.541, 4.322, 24.844], [8.196, 2.588, 22.887], [3.181, 2.578, 25.128], [7.013, 0.826, 24.643], [2.896, 2.852, 23.074], [5.766, 4.328, 26.231], [9.524, 2.595, 21.259], [7.011, 4.328, 24.645], [5.574, 6.068, 22.603], [1.764, 0.828, 24.643], [9.542, 7.825, 24.841], [4.094, 5.925, 21.173], [2.303, 6.99, 20.631], [2.879, 4.313, 21.019], [6.742, 0.838, 22.519], [0.039, 8.023, 20.785], [4.292, 7.828, 24.841], [9.873, 9.574, 26.654], [1.503, 0.89, 22.497], [2.93, 6.093, 22.944], [1.728, 0.66, 19.191], [8.255, 9.736, 23.039], [0.372, 2.486, 22.836], [9.526, 8.943, 17.145], [7.097, 1.603, 15.399], [9.28, 5.757, 12.509], [6.388, 2.912, 18.664], [4.417, 6.254, 19.079], [10.324, 2.12, 15.475], [7.21, 3.312, 15.298], [6.872, 5.796, 18.702], [2.88, 9.648, 20.177], [8.381, 1.736, 16.99], [10.474, 9.863, 15.89], [1.892, 3.018, 14.32], [7.555, 4.26, 18.988], [7.839, 8.258, 20.974], [10.117, 7.353, 17.83], [7.938, 0.774, 20.813], [7.632, 6.122, 15.148], [2.602, 5.722, 14.224], [0.478, 9.583, 22.72], [0.717, 2.049, 18.076], [1.157, 7.698, 19.169], [10.025, 2.879, 17.09], [4.981, 7.99, 21.098], [4.212, 9.655, 21.443], [4.929, 4.689, 13.099], [1.517, 2.26, 11.268], [3.76, 6.809, 12.03], [10.349, 0.518, 14.112], [6.174, 0.74, 16.864], [6.04, 1.263, 13.9], [2.154, 0.495, 13.923], [8.247, 8.283, 16.163], [0.367, 6.042, 22.897], [0.14, 4.105, 20.908], [0.942, 4.702, 14.572], [4.171, 7.237, 17.634], [0.574, 4.28, 16.545], [4.246, 0.137, 16.679], [8.41, 0.668, 14.691], [0.053, 0.74, 20.806], [2.625, 4.515, 11.896]]}, "structure_after_r2SCAN": {"cell_angstrom": [10.5, 10.5, 32.0], "elements": "Si Si O O O O Si Si O Si Si Si O O Si O O O O O Si Si Si O Si Si O O Si Si O Si O O O O O Si Si O O O O O O O O O O O Si O Si O O O Si O O O Si O O O O O O O O Si Si O O O O O O O O Hf Hf O Hf Hf O O Hf O O Hf Hf O O O Hf O O O O O O O Hf O O Hf Hf Hf Hf O O Hf Hf O O O Hf Hf O O O O O O Hf O O Hf Hf O O O O Hf O O Hf O O O Hf O Hf O O W W Sn O O O O O O O O O W O O O Sn O O O Sn W O W O O O Sn O O O O O O Sn W O Sn O O O", "tags": "010100010111011111010101011000001110111100011011101101011010000110011010122222112222222112211212121211111112222112212221112122121212211111221111111111111111111111111111111111111111111111", "positions_angstrom": [[0.085, 1.847, 6.416], [1.052, 8.127, 9.415], [5.733, 1.923, 9.078], [10.424, 6.999, 9.498], [9.48, 2.924, 5.784], [9.494, 8.159, 6.355], [8.336, 3.964, 6.411], [1.004, 8.362, 12.374], [6.788, 7.422, 6.126], [2.954, 3.072, 11.402], [6.8, 1.89, 10.276], [3.35, 9.644, 13.801], [6.843, 3.628, 5.837], [4.239, 1.739, 15.109], [5.168, 7.005, 11.064], [3.283, 2.103, 20.312], [6.237, 7.834, 11.89], [0.536, 6.823, 12.425], [8.656, 5.58, 6.307], [8.347, 7.386, 13.421], [0.212, 9.227, 6.707], [0.079, 2.815, 11.63], [4.4, 2.756, 8.683], [9.9, 1.642, 12.473], [8.275, 7.118, 6.787], [8.855, 7.114, 9.827], [1.333, 8.823, 10.841], [4.267, 8.167, 5.344], [3.259, 9.254, 6.094], [3.869, 7.798, 8.463], [1.657, 8.867, 5.983], [5.261, 3.991, 6.098], [4.632, 10.062, 12.9], [5.806, 5.541, 10.791], [9.786, 5.6, 14.555], [4.216, 2.88, 5.473], [2.391, 8.525, 13.235], [6.113, 0.217, 12.705], [6.314, 4.562, 12.02], [3.675, 3.229, 9.998], [1.594, 2.156, 5.866], [10.28, 0.24, 6.22], [2.362, 7.375, 8.891], [4.794, 7.872, 9.77], [6.717, 2.857, 22.258], [8.092, 7.309, 8.408], [8.254, 1.683, 9.59], [3.85, 2.194, 12.45], [6.692, 3.18, 11.261], [3.715, 9.208, 7.665], [3.204, 1.974, 13.94], [8.57, 8.353, 10.894], [5.203, 6.975, 6.023], [7.542, 4.958, 12.993], [8.313, 3.641, 7.992], [7.342, 9.72, 13.003], [7.694, 8.353, 12.273], [0.012, 2.103, 8.017], [8.538, 5.787, 10.664], [4.516, 6.73, 7.463], [3.172, 1.799, 6.144], [5.078, 5.465, 5.398], [3.427, 1.845, 7.754], [0.097, 4.148, 12.626], [9.954, 3.389, 10.24], [3.462, 0.288, 5.587], [4.916, 3.97, 7.71], [10.438, 9.379, 13.009], [6.322, 0.647, 11.186], [9.313, 2.744, 8.885], [3.628, 5.467, 12.889], [0.502, 9.185, 8.325], [9.064, 4.445, 17.206], [5.394, 4.672, 24.515], [2.917, 2.916, 26.272], [5.726, 6.422, 26.326], [10.976, 2.914, 26.327], [2.917, 6.419, 26.273], [1.453, 9.67, 18.207], [7.843, 8.096, 22.172], [4.283, 9.918, 24.799], [8.166, 9.92, 26.271], [6.871, 8.168, 25.901], [1.619, 4.664, 25.902], [5.393, 1.17, 24.515], [2.866, 8.169, 24.314], [1.618, 8.165, 25.901], [4.2, 9.266, 22.436], [6.497, 4.658, 20.502], [1.622, 1.165, 25.902], [9.534, 9.917, 24.799], [9.067, 6.408, 22.678], [3.178, 7.342, 17.131], [10.646, 1.166, 24.514], [5.079, 2.947, 20.99], [8.116, 8.165, 24.314], [3.926, 9.33, 15.289], [2.917, 9.917, 26.272], [5.446, 9.074, 17.482], [8.168, 6.42, 26.274], [3.892, 1.275, 17.78], [6.758, 9.941, 22.38], [7.857, 4.776, 22.222], [9.04, 4.6, 20.494], [6.358, 0.806, 20.083], [2.452, 7.984, 22.205], [2.474, 4.708, 22.136], [4.282, 6.421, 24.8], [6.868, 1.168, 25.902], [5.725, 9.918, 26.326], [8.164, 2.917, 26.271], [7.991, 1.255, 18.775], [10.396, 9.869, 21.087], [10.976, 6.415, 26.324], [2.866, 4.668, 24.316], [6.23, 6.723, 15.836], [9.533, 2.915, 24.8], [9.533, 6.416, 24.799], [5.723, 2.921, 26.327], [9.162, 10.015, 18.145], [4.705, 1.024, 21.918], [9.596, 2.745, 18.868], [10.644, 4.664, 24.515], [9.244, 2.958, 22.572], [4.283, 2.92, 24.799], [8.116, 1.167, 24.315], [3.962, 3.13, 22.688], [6.868, 4.669, 25.903], [10.542, 2.988, 20.941], [8.113, 4.669, 24.316], [6.619, 6.416, 22.295], [2.866, 1.17, 24.314], [10.644, 8.167, 24.512], [5.158, 6.283, 20.865], [3.339, 7.258, 20.33], [3.986, 4.629, 20.671], [7.774, 1.154, 22.271], [1.095, 8.314, 20.584], [5.394, 8.17, 24.513], [10.976, 9.915, 26.326], [2.583, 1.289, 22.208], [4.021, 6.402, 22.6], [2.431, 0.891, 18.992], [9.303, 10.027, 22.741], [1.413, 2.854, 22.508], [10.179, 8.914, 17.145], [7.576, 1.671, 15.264], [9.338, 5.739, 12.475], [6.986, 3.035, 18.625], [5.237, 6.564, 18.625], [10.59, 2.156, 15.296], [7.769, 3.358, 15.068], [7.591, 6.036, 18.386], [3.79, 9.909, 19.821], [8.742, 1.801, 16.897], [10.882, 9.787, 15.759], [2.088, 3.058, 14.12], [8.13, 4.466, 18.846], [8.916, 8.586, 20.642], [10.954, 7.41, 17.853], [8.939, 1.04, 20.593], [8.074, 6.361, 15.258], [2.799, 5.748, 14.254], [1.592, 9.964, 22.41], [1.191, 1.996, 17.776], [2.117, 7.881, 18.926], [10.394, 2.908, 16.962], [6.04, 8.296, 20.648], [5.213, 9.938, 20.998], [5.025, 4.626, 13.06], [1.559, 2.312, 11.236], [3.911, 6.823, 12.061], [10.599, 0.545, 14.007], [6.553, 0.92, 16.661], [6.382, 1.371, 13.831], [2.331, 0.509, 13.851], [8.896, 7.874, 16.299], [1.464, 6.356, 22.628], [1.219, 4.421, 20.553], [1.123, 4.73, 14.457], [4.986, 7.384, 17.128], [0.945, 4.318, 16.41], [4.713, 0.276, 16.418], [8.714, 0.44, 14.674], [1.002, 1.108, 20.525], [2.69, 4.573, 11.911]]}, "run_times": ["melt and quench of 2 cells with the learned potential PET-MAD, 64 runs (186 atoms): 2,515 to 9,291 s each on 4 vCPUs (AMD EPYC, Intel Xeon).", "r²SCAN relaxation, 127 runs (186 atoms): 167 to 864 s each on 16 vCPUs (AMD EPYC, Intel Xeon).", "HSE06 single point, 4 runs (186 atoms): 613 to 890 s each on 16 vCPUs (AMD EPYC)."]}